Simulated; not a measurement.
{"material": "amorphous SiO₂/largely crystalline HfO₂ with an oxide layer of 75% Zr and 25% B", "family": "dipole layers between amorphous silica and largely crystalline hafnia", "design": {"dopant": "B", "codopant": "Zr", "share": 75}, "added_cations_1e14_per_cm2": {"B": 1.81, "Zr": 5.44}, "method": "Learned potentials made this structure. NEP89 quenched the two films, and PET-MAD relaxed them, and then, with every mass set to 25 u, melted the middle of the stack at 5000 K, held it at 3200 K for 4.5 ps, cooled it to 1400 K in 9 ps and then to 100 K, and relaxed it. r²SCAN at 500 eV (PAW, Γ point, dipole correction) then relaxed it for up to 12 steps, towards 0.12 eV/Å. Atoms tagged 0 stayed where the potentials put them, and those tagged 2 moved as one body. The undoped stacks' and crystalline oxides' values were calculated beforehand in the DFT code, with the same PAW files. A threshold shift is the vacuum step of a blank, which is the same stack with a layer of HfO₂, less this stack's.", "check_against_measurements": "This method missed its check: for six elements, differences between mean shifts were 0.32 V off, where 0.25 was allowed and predicting no change gives 0.44. That supports a large change's direction, and not its size. The other quantities are unchecked. No measured shift was compared for B. No measured shift was compared for Zr.", "limits": "There is no silicon channel, gate metal or fixed charge, and the layer was put at the interface by hand. The potentials have no explicit long-range electrostatics. PET-MAD's energies favour large dipoles more than r²SCAN's do, so it probably exaggerates differences between layers. The slab's free faces can set its gap. The melt's height is fixed by an assumed volume for each oxide, which the added thickness mostly repeats.", "note": "This is one small glass. Its step scatters from glass to glass by 0.6 to 1.2 V, depending on the layer, so only the mean of many is a prediction. A state's shares are as the DFT code divides it among the atoms, and another division would give other shares.", "zero_of_the_shifts": "The blank only adds HfO₂ to HfO₂, which should shift nothing, yet its vacuum step lies 0.26 ± 0.05 V from that of the stack with no layer, for an unknown cause. So the zero of these shifts is unsure by about that much, and those from the blank were mostly more negative than the measured ones. This layer's mean shift is negative from the blank and positive from the stack with no layer, so the calculation doesn't show which way it moves a threshold.", "threshold_shift_of_all_cells_V": {"mean": -0.106, "standard_error": 0.074, "cells": 128, "mean_from_the_stack_with_no_layer": 0.158}, "r2SCAN": {"vacuum_step_hafnia_less_silica_eV": -1.835, "slab_gap_eV": 3.919, "highest_filled_state_shares": {"O": 0.94, "Si": 0.0, "Hf": 0.05, "Zr": 0.0, "B": 0.0}, "lowest_empty_state_shares": {"O": 0.38, "Si": 0.0, "Hf": 0.14, "Zr": 0.47, "B": 0.01}, "threshold_shift_V": 0.809, "largest_force_left_eV_per_angstrom": 0.406, "dopants": {"B": {"effective_coordination_number": 2.98, "oxygen_bond_angstrom": 1.377, "share_of_its_oxygens_on_Si": 0.0, "share_of_its_oxygens_on_Hf": 0.5}, "Zr": {"effective_coordination_number": 5.32, "oxygen_bond_angstrom": 2.085, "share_of_its_oxygens_on_Si": 0.08, "share_of_its_oxygens_on_Hf": 0.68}}, "Si_O_Si_bridges": 47, "oxygens_on_one_Si": 2, "O_O_bonds": 0}, "structure_from_the_learned_potentials": {"cell_angstrom": [10.5, 10.5, 29.0], "elements": "O Si O Si O O O O O O Si O Si O O O O Si O Si O O O Si O O Si O O O O Si Si Si O O Si O Si O O O O O O O Si Si Si O Si O Si Si O Si O O O O Si O Si Si O O O O O O Si O O Hf O O O O O O O Hf O O Hf O O Hf Hf Hf Hf O O O O O Hf O O O O O Hf O Hf Hf Hf O Hf O Hf Hf O O O Hf O Hf Hf O O O O Hf O O O O O O Hf O O Hf O O Hf O O Hf Hf O O O O O O O O O Zr B O Zr O O O Zr O O O Zr Zr Zr B O O", "tags": "10001100010110110101101110011001111100011100111000100111100001000000010011211212221112221112221121211221212112211211211221221222211222112112221111111111111111111111111", "positions_angstrom": [[1.141, 3.235, 10.166], [8.499, 0.38, 6.4], [6.005, 5.307, 7.992], [9.253, 5.872, 6.935], [6.544, 1.852, 12.021], [6.886, 3.658, 9.95], [2.183, 1.842, 8.181], [8.112, 10.235, 7.843], [0.698, 2.908, 6.26], [6.108, 9.042, 9.277], [9.8, 2.844, 7.108], [9.229, 5.432, 10.499], [0.987, 1.912, 9.247], [5.594, 0.103, 7.374], [10.006, 2.945, 17.928], [8.986, 0.93, 11.408], [1.512, 9.627, 7.849], [6.409, 8.492, 10.766], [10.091, 1.973, 8.444], [9.081, 6.94, 9.925], [4.342, 4.007, 9.715], [7.318, 10.379, 5.388], [6.892, 0.96, 9.71], [4.044, 4.459, 11.253], [6.983, 9.711, 11.687], [7.854, 5.862, 6.103], [1.434, 7.113, 6.086], [0.78, 1.921, 12.43], [2.928, 8.256, 9.764], [1.994, 0.681, 5.82], [9.397, 4.352, 7.474], [0.577, 8.221, 12.192], [0.078, 0.694, 11.618], [1.327, 3.307, 11.78], [8.905, 5.779, 13.288], [4.99, 7.998, 11.404], [5.011, 2.874, 6.185], [5.503, 6.865, 5.885], [4.252, 7.87, 5.893], [7.631, 7.442, 10.509], [2.197, 7.93, 12.149], [0.869, 0.629, 10.198], [9.069, 6.907, 8.198], [4.816, 9.271, 5.177], [10.282, 7.731, 10.789], [3.487, 5.957, 11.153], [6.751, 3.402, 11.563], [2.5, 8.381, 8.241], [2.096, 2.129, 6.576], [8.59, 2.023, 6.378], [3.426, 7.563, 11.143], [5.71, 4.23, 5.604], [5.738, 3.947, 8.868], [9.301, 4.885, 12.026], [10.313, 0.399, 17.887], [7.391, 0.711, 11.241], [0.358, 4.473, 12.344], [1.685, 7.072, 7.705], [0.053, 6.23, 5.967], [9.991, 10.393, 6.094], [1.025, 9.971, 6.319], [5.464, 4.275, 12.053], [6.66, 10.376, 8.556], [6.28, 5.552, 6.391], [3.852, 8.416, 7.36], [5.303, 1.534, 5.303], [3.381, 3.003, 6.151], [5.571, 2.79, 7.73], [1.128, 8.597, 5.491], [10.199, 0.045, 14.844], [5.718, 0.02, 5.75], [2.946, 6.941, 5.4], [4.693, 0.153, 20.136], [6.413, 6.788, 19.737], [6.439, 9.214, 22.003], [2.778, 5.656, 18.006], [6.412, 5.489, 18.215], [6.437, 3.967, 22.005], [5.949, 9.062, 14.589], [8.19, 3.641, 23.816], [8.189, 8.892, 23.816], [4.687, 5.081, 22.298], [2.994, 8.212, 18.129], [8.968, 6.947, 15.92], [9.976, 1.532, 19.614], [9.938, 9.215, 22.0], [1.196, 1.199, 23.763], [8.188, 10.33, 22.29], [3.475, 2.055, 16.396], [4.698, 9.379, 18.522], [6.438, 0.143, 15.822], [9.941, 1.24, 21.809], [4.69, 1.199, 23.762], [2.935, 3.968, 22.005], [3.066, 0.426, 18.018], [8.037, 4.282, 16.206], [4.69, 10.329, 22.291], [8.172, 7.873, 19.963], [1.186, 3.639, 23.823], [8.25, 0.134, 19.992], [9.914, 8.364, 18.249], [6.438, 6.491, 21.813], [2.938, 7.745, 23.395], [4.708, 2.656, 19.857], [2.938, 2.492, 23.39], [4.811, 4.162, 18.336], [9.939, 2.494, 23.391], [2.904, 3.588, 12.029], [1.21, 9.348, 18.404], [1.184, 8.892, 23.817], [1.188, 5.079, 22.298], [9.904, 6.83, 19.716], [1.208, 7.9, 19.889], [2.941, 1.245, 21.803], [1.151, 5.658, 15.647], [2.946, 1.579, 19.732], [4.684, 3.639, 23.819], [6.467, 1.582, 19.651], [2.962, 6.791, 19.746], [9.941, 3.964, 22.004], [8.181, 1.202, 23.76], [1.219, 8.543, 16.37], [1.194, 6.451, 23.767], [1.187, 10.331, 22.29], [6.398, 8.244, 18.278], [2.943, 6.495, 21.811], [2.937, 9.219, 22.008], [9.938, 6.491, 21.813], [8.19, 6.451, 23.768], [1.121, 2.686, 19.961], [8.101, 9.304, 18.406], [6.436, 1.241, 21.804], [4.69, 8.888, 23.816], [6.439, 7.743, 23.395], [4.087, 7.504, 15.257], [4.925, 1.293, 15.35], [9.939, 7.747, 23.392], [4.586, 5.383, 20.103], [4.649, 7.92, 20.01], [6.436, 2.494, 23.388], [8.19, 5.081, 22.296], [4.688, 6.448, 23.772], [8.221, 3.689, 12.129], [8.18, 5.369, 20.137], [1.23, 5.368, 20.159], [6.382, 0.284, 18.03], [8.197, 9.572, 16.387], [1.233, 0.114, 20.084], [6.464, 2.977, 18.16], [9.959, 5.469, 18.22], [2.491, 6.938, 16.314], [4.946, 8.579, 15.362], [8.269, 2.658, 19.825], [10.317, 1.528, 16.008], [4.353, 3.805, 16.449], [7.87, 1.818, 15.813], [4.797, 9.403, 16.491], [8.142, 4.21, 18.379], [9.56, 3.176, 14.936], [0.366, 9.806, 12.299], [2.851, 3.024, 18.242], [9.898, 8.642, 15.409], [9.688, 5.41, 15.069], [1.128, 4.191, 18.516], [8.327, 3.08, 15.607], [1.656, 2.132, 15.734], [0.042, 7.755, 13.663]]}, "structure_after_r2SCAN": {"cell_angstrom": [10.5, 10.5, 29.0], "elements": "O Si O Si O O O O O O Si O Si O O O O Si O Si O O O Si O O Si O O O O Si Si Si O O Si O Si O O O O O O O Si Si Si O Si O Si Si O Si O O O O Si O Si Si O O O O O O Si O O Hf O O O O O O O Hf O O Hf O O Hf Hf Hf Hf O O O O O Hf O O O O O Hf O Hf Hf Hf O Hf O Hf Hf O O O Hf O Hf Hf O O O O Hf O O O O O O Hf O O Hf O O Hf O O Hf Hf O O O O O O O O O Zr B O Zr O O O Zr O O O Zr Zr Zr B O O", "tags": "10001100010110110101101110011001111100011100111000100111100001000000010011211212221112221112221121211221212112211211211221221222211222112112221111111111111111111111111", "positions_angstrom": [[1.155, 3.248, 10.134], [8.499, 0.38, 6.4], [6.005, 5.307, 7.992], [9.253, 5.872, 6.935], [6.611, 1.845, 12.056], [6.88, 3.635, 9.956], [2.183, 1.842, 8.181], [8.112, 10.235, 7.843], [0.698, 2.908, 6.26], [6.13, 9.032, 9.266], [9.8, 2.844, 7.108], [9.279, 5.388, 10.332], [0.988, 1.91, 9.242], [5.594, 0.103, 7.374], [9.739, 3.919, 17.39], [9.012, 0.96, 11.38], [1.512, 9.627, 7.849], [6.444, 8.471, 10.744], [10.091, 1.973, 8.444], [9.088, 6.927, 9.891], [4.348, 4.019, 9.725], [7.318, 10.379, 5.388], [6.876, 0.956, 9.722], [4.057, 4.469, 11.262], [7.094, 9.674, 11.639], [7.854, 5.862, 6.103], [1.434, 7.113, 6.086], [0.788, 1.976, 12.4], [2.94, 8.253, 9.76], [1.994, 0.681, 5.82], [9.397, 4.352, 7.474], [0.593, 8.232, 12.183], [0.093, 0.721, 11.626], [1.316, 3.365, 11.739], [8.866, 6.158, 12.848], [5.013, 8.03, 11.396], [5.011, 2.874, 6.185], [5.503, 6.865, 5.885], [4.252, 7.87, 5.893], [7.625, 7.384, 10.468], [2.211, 7.95, 12.124], [0.89, 0.636, 10.212], [9.069, 6.907, 8.198], [4.816, 9.271, 5.177], [10.268, 7.732, 10.807], [3.534, 5.98, 11.172], [6.764, 3.406, 11.569], [2.5, 8.381, 8.241], [2.096, 2.129, 6.576], [8.59, 2.023, 6.378], [3.457, 7.581, 11.136], [5.71, 4.23, 5.604], [5.738, 3.947, 8.868], [9.302, 4.955, 11.888], [10.046, 1.36, 17.382], [7.427, 0.7, 11.227], [0.349, 4.551, 12.26], [1.685, 7.072, 7.705], [0.053, 6.23, 5.967], [9.991, 10.393, 6.094], [1.025, 9.971, 6.319], [5.464, 4.248, 12.071], [6.66, 10.376, 8.556], [6.28, 5.552, 6.391], [3.852, 8.416, 7.36], [5.303, 1.534, 5.303], [3.381, 3.003, 6.151], [5.571, 2.79, 7.73], [1.128, 8.597, 5.491], [9.783, 0.754, 14.393], [5.718, 0.02, 5.75], [2.946, 6.941, 5.4], [4.423, 1.195, 19.628], [6.128, 7.772, 19.233], [6.16, 10.27, 21.49], [2.716, 6.658, 17.541], [6.12, 6.483, 17.7], [6.158, 5.023, 21.491], [5.625, 10.027, 14.069], [7.911, 4.697, 23.302], [7.91, 9.948, 23.303], [4.408, 6.137, 21.785], [2.744, 9.177, 17.615], [8.549, 7.785, 15.359], [9.714, 2.586, 19.09], [9.659, 10.271, 21.487], [0.917, 2.254, 23.25], [7.909, 11.386, 21.777], [3.175, 3.056, 15.865], [4.418, 10.384, 18.037], [6.168, 1.092, 15.304], [9.662, 2.296, 21.296], [4.411, 2.254, 23.249], [2.656, 5.024, 21.492], [2.753, 1.384, 17.532], [7.756, 5.17, 15.732], [4.411, 11.384, 21.778], [7.919, 8.899, 19.478], [0.907, 4.694, 23.31], [7.97, 1.175, 19.52], [9.601, 9.335, 17.61], [6.16, 7.547, 21.3], [2.659, 8.8, 22.881], [4.38, 3.7, 19.315], [2.659, 3.548, 22.877], [4.49, 5.191, 17.786], [9.66, 3.55, 22.878], [2.888, 3.636, 12.034], [0.978, 10.353, 17.906], [0.905, 9.948, 23.304], [0.909, 6.135, 21.784], [9.616, 7.823, 19.194], [0.904, 8.93, 19.342], [2.662, 2.301, 21.29], [0.914, 6.218, 15.758], [2.623, 2.616, 19.211], [4.405, 4.695, 23.305], [6.152, 2.616, 19.135], [2.705, 7.804, 19.248], [9.662, 5.02, 21.491], [7.902, 2.258, 23.247], [0.988, 9.42, 15.935], [0.916, 7.507, 23.254], [0.908, 11.387, 21.776], [6.115, 9.235, 17.817], [2.664, 7.55, 21.297], [2.658, 10.275, 21.495], [9.659, 7.546, 21.3], [7.911, 7.506, 23.255], [0.838, 3.716, 19.431], [7.786, 10.32, 17.992], [6.158, 2.297, 21.291], [4.411, 9.944, 23.303], [6.16, 8.798, 22.882], [3.805, 8.45, 14.804], [4.696, 2.292, 14.948], [9.66, 8.803, 22.879], [4.343, 6.417, 19.622], [4.367, 8.959, 19.535], [6.157, 3.549, 22.875], [7.911, 6.136, 21.782], [4.41, 7.504, 23.259], [8.21, 3.789, 12.133], [7.872, 6.398, 19.639], [0.954, 6.41, 19.571], [6.114, 1.27, 17.548], [7.854, 10.474, 15.97], [0.948, 1.134, 19.58], [6.144, 3.964, 17.628], [9.585, 6.472, 17.72], [2.236, 7.839, 15.844], [4.66, 9.536, 14.881], [7.98, 3.683, 19.298], [10.035, 2.327, 15.467], [4.011, 4.833, 15.893], [7.668, 2.702, 15.327], [4.546, 10.356, 16.012], [7.829, 5.19, 17.859], [9.388, 4.078, 14.58], [0.357, 9.821, 12.324], [2.529, 3.998, 17.671], [9.529, 9.459, 15.279], [9.556, 6.27, 14.702], [0.829, 5.253, 17.849], [8.111, 3.982, 15.169], [1.388, 2.856, 15.139], [0.181, 7.821, 13.732]]}, "run_times": ["melt and quench of 2 cells with the learned potential PET-MAD, 64 runs (167 atoms): 2,121 to 6,222 s each on 4 vCPUs (AMD EPYC, Intel Xeon).", "r²SCAN relaxation, 128 runs (167 atoms): 126 to 1,137 s each on 16 vCPUs (AMD EPYC, Intel Xeon).", "HSE06 single point, 4 runs (167 atoms): 639 to 1,405 s each on 16 vCPUs (AMD EPYC, Intel Xeon)."]}